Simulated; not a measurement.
{"formula": "YMnRuSi2", "space_group": "I-4m2", "property": "surface energy and work function", "of": {"face": "(1 0 1)", "terminations": ["Mn, with Si at 0.48 Å beneath it as cut", "Y, with Ru at 0.93 Å beneath it as cut"]}, "method": {"name": "r²SCAN on a slab", "program": "dft", "known_error": "In our r²SCAN tests on four faces of Fe and Ni, work functions were 0.25 to 1.0 eV too low, and Fe's mean surface energy matched measurement; other magnets' are untested."}, "notes": ["The slab was started in the crystal's magnetic order, and no other was tried at the face.", "The surface stress is rough: in our test on one face of a metal, it went from 0.8 to 1.9 N/m with the mesh and the thickness.", "The moments are sizes, for each element's outermost atoms, however deep those lie. Each is within a sphere whose radius is about 0.4 of its atom's shortest bond, so a change in that bond at the face changes the value by that alone.", "The cut breaks 18.2 Y–Si (3.07 Å), 13.7 Y–Mn (3.25 Å), 9.1 Mn–Ru (2.81 Å), 4.6 Mn–Si (2.40 Å), 4.6 Ru–Si (2.40 Å) and 4.6 Y–Ru (3.25 Å) bonds per nm², for the two new faces together.", "The slab's two sides differ, so its energy and stress are their means, and any pair of numbers is in the order of the terminations.", "The slab is bare and stoichiometric. A learned potential (PET-OMat) chose its cut and starting positions, from which r²SCAN relaxed it, with its middle held. A reconstruction may have been missed, and no other thickness was tried.", "The remaining notes are on the crystal's structure and ground state.", "r²SCAN can give a metal moments that are too large, or that the real one lacks, and can choose the wrong order."], "values": {"mean_surface_energy_J_per_m2": 2.09, "work_function_eV": [4.11, 2.86], "mean_tensile_surface_stress_averaged_over_directions_N_per_m": 0.8, "outer_atoms_move_out_from_slab_middle_A": [{"Mn": -0.11}, {"Y": -0.24}], "moment_within_spheres_of_topmost_atoms_μB": [{"Mn": 3.58}, {"Mn": 2.99}], "their_moment_within_spheres_in_the_crystal_μB": [{"Mn": 2.99}, {"Mn": 2.99}]}, "structure": {"cell": {"a": 3.979, "c": 10.292}, "sites": [["Y", "2a", 0, 0, 0], ["Mn", "2c", 0, 0.5, 0.25], ["Ru", "2d", 0, 0.5, 0.75], ["Si", "4e", 0, 0, 0.3806]], "relaxed_in": "r²SCAN", "starting_structure": "a calculated one from the Open Quantum Materials Database", "slab": {"atoms": 15, "thickness_A": 11.1, "surface_cell": {"a": 3.98, "b": 5.87, "gamma": 109.8}}}, "ground_state": {"method": "r²SCAN", "program": "dft", "energy_above_hull_meV_per_atom": 0, "magnetic_order": "ferromagnetic"}, "notes_on_the_results": {"notes": ["Another cut of this face gives 2.2 J/m², as the mean of its two sides."]}, "run_times": {"this_property": ["The learned potential PET-OMat, first guess at the structure, which DFT may not use (5 atoms): 11 s on 4 vCPUs (AMD EPYC).", "The learned potential PET-OMat, screening and relaxations of candidate slabs, 3 runs (at most 96 atoms): from 38 s (1 face) to 3.0 min (13 faces) on 16 vCPUs (AMD EPYC), summing to 4.5 min.", "r²SCAN relaxation in a fixed cell, 7 runs (spin-polarised, cell with vacuum): from 26 s (10 atoms, 100 k-points, 4 steps) to 6.8 min (40 atoms, 25 k-points, 6 steps) on 16 vCPUs, summing to 15 min.", "r²SCAN single point, 12 runs (spin-polarised): from 40 s (10 atoms, 196 k-points, cell with vacuum) to 6.5 min (40 atoms, 49 k-points, cell with vacuum) on 16 vCPUs, summing to 23 min.", "r²SCAN single point, 2 runs (5 atoms, spin-polarised): 1.8 min (2,548 k-points) and 4.1 min (2,450 k-points) on 4 vCPUs (Intel Xeon).", "Together these used 12 vCPU-hours.", "These runs were for 7 cuts of its faces together."]}}